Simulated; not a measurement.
{"formula": "CaSc2O4", "space_group": "Fd-3m", "property": "point defect", "of": {"defect": "Sc on Ca's site"}, "method": {"name": "r²SCAN supercell at one k-point, searched from several starting structures in PBEsol, corrected for its size, and set against HSE06's band edges", "program": "VASP 6.6.1, with our DFT code for the band edges and the permittivity, and pydefect 0.10.1 for the correction"}, "notes": ["Charges from +1 to −1 were calculated, in a supercell of 84 atoms whose images lie 11.1 Å apart. There, at one mean-value k-point, away from Γ, VASP relaxed nine defect structures with PBEsol, and then, with r²SCAN, the best at each charge that the defect held. A relaxation stops, often at its first step in the second functional, once it is predicted to gain under 4 meV more in the first or 8 meV in the second, and that gain is counted. One that runs out of steps may have up to 50 meV left. The size correction (after Kumagai and Oba) uses a static permittivity of 16.3.", "The remaining notes are on the crystal's structure and ground state.", "The gap in r²SCAN is typically 20 to 30% too narrow, by our tests."], "caution": "Some of these results are doubtful; see the notes after them.", "values": {"host_band_gap_eV": 5.57, "stable_charges": [1, 0], "further_charges_may_be_stable": true, "transition_levels": [{"charges": "+1/0", "above_valence_band_eV": null, "below_conduction_band_eV": null}], "formation_energy_with_fermi_level_at_valence_band_top_eV": {"+1": -4.62, "0": null}, "formation_energy_with_fermi_level_in_mid_gap_eV": -1.83, "growth_for_these_energies": {"favours_the_defect": "most", "chemical_potentials_from_elements_at_0_K_eV": {"Sc": 0.0, "Ca": -0.01}, "in_equilibrium_with": ["the phases into which the crystal would decompose, in its place", "elemental Sc", "solid CaO from the Materials Project", "solid Sc₂O₃ from the Materials Project"]}, "opposite_growth": {"chemical_potentials_from_elements_at_0_K_eV": {"Sc": -7.99, "Ca": -5.34}, "in_equilibrium_with": ["the phases into which the crystal would decompose, in its place", "O₂ gas at 1000 K and 1 bar", "solid CaO from the Materials Project", "solid Sc₂O₃ from the Materials Project"], "adds_to_formation_energy_eV": 2.66}, "unpaired_electrons": {"+1": 0, "0": 1}}, "structure": {"origin_choice": 2, "cell": {"a": 9.068}, "sites": [["Ca", "8a", 0.125, 0.125, 0.125], ["Sc", "16d", 0.5, 0.5, 0.5], ["O", "32e", 0.2662, 0.2662, 0.2662]], "relaxed_in": "r²SCAN", "starting_structure": "a calculated one from the Open Quantum Materials Database"}, "ground_state": {"method": "r²SCAN", "program": "our DFT code", "energy_above_hull_meV_per_atom": 25, "magnetic_order": "none"}, "notes_on_the_results": {"notes": ["Aligned by the mean electrostatic potential, HSE06's valence-band top lies 0.70 eV below r²SCAN's, and its conduction-band bottom 0.55 eV above r²SCAN's, whose gap is 4.32 eV with the supercell's settings. Unless it is said below, a deep level stays put while those edges move, so its depth changes by that edge's shift.", "It isn't known whether the defect can turn negative.", "At a charge of +1, it has 4 O at 2.03 Å, where Ca had 4 O at 2.22 Å. At a charge of 0 the defect has the localised electron. 57% of its orbital is on one Sc. The Sc's 4 bonds to O, of 2.03 Å, lengthen by 0.08 Å.", "These energies put the crystal 8 meV per atom above its competing phases of other formulas, which is within the functional's error, so it is taken as level with them, which narrows the chemical potentials' range or fixes them.", "The following capture's numbers are only for information, and aren't settled, since the energy of one of its two charges isn't. At a charge of 0 the defect can capture a hole from the valence-band top, which frees 5.41 eV. The atoms then move, by 1.2 amu^½ Å in mass-weighted distance, and give 0.80 eV to phonons, so the emission peaks at 4.61 eV. Of that relaxation, 0.37 eV is the correction for the cell's size, mostly for the ions' polarisation beyond it. The motion and its forces are only those within the cell. By the forces that set off that motion, the phonons' mean energy is 70 meV, and so the Huang–Rhys factor is 11. That makes the band 0.56 eV wide at half its height in the cold, and 0.60 eV at 300 K. The two states' parabolas cross 6.6 eV up, which is the classical barrier to capture without light. Any error in HSE06's gap passes into these energies.", "Where Sc has a partly filled d or f shell, its levels are less sure, since r²SCAN misplaces such a shell. At a charge of −1 the extra electrons spread widely from each of the search's usual starting structures that settled in PBEsol, whose conduction band lies too low. So three distorted starting structures were relaxed again at a k-point where that band lies 0.33 eV higher. None gave a settled structure with those electrons localised in the gap. A DX centre isn't ruled out.", "At a charge of 0 the electron is loosely trapped. In our tests such ones came out up to 1.1 eV deeper than in HSE06, so that charge's energy and levels aren't settled.", "These numbers aren't settled, and are only for information. With the Fermi level at the valence-band top, the formation energy came out at 0.79 eV at a charge of 0. A localised carrier's energy is from an orbital of the distorted cell without it, and moves with its band edge from r²SCAN to HSE06. Counted from the valence-band top, the runs put the level (+1/0) at 5.41 eV.", "O₂ is taken as no richer than at 1000 K and 1 bar, and all else is at 0 K. With the Fermi level less than 4.62 eV above the valence-band top its energy is below zero, so it would form until it had pushed the Fermi level back.", "Only the nearest neighbours are listed, so longer bonds may be left out. HSE06 often makes so wide a gap too narrow, by a few tenths of an eV or, in the widest, by over 2 eV, so levels may lie further from one edge or both than is given, and one just inside the true gap may be missed. The edges' error also passes into the formation energies of charged states, and of those with a shallow or localised carrier.", "The remaining notes are on the crystal's structure and ground state.", "The crystal lies 25 meV per atom above another structure of this formula, a measured one (COD 1528585) in space group Pnma."], "on_the_method": {"known_error": "This sort of defect wasn't checked systematically, but donors' levels deeper than 0.1 eV were 0.4 eV from measured ones on average, and anion vacancies' 0.6 eV; formation energies were 0.5 eV off for Schottky and Frenkel pairs, nearly all in halides, and a like calculation of neutral oxygen vacancies was 0.8 eV off."}}, "run_times": {"this_property": ["Our DFT code, r²SCAN single point (14 atoms, 4×4×4 k-mesh): 6 s on 4 vCPUs (Intel Xeon).", "Our DFT code, HSE06 single point with band energies (14 atoms, 3×3×3 k-mesh, bands at 1 k-point): 11 s on 16 vCPUs (Intel Xeon).", "Our DFT code, r²SCAN single point with band energies (14 atoms, 5×5×5 k-mesh, bands at 4 k-points): 6 s on 4 vCPUs (Intel Xeon).", "Our DFT code, r²SCAN DFPT Γ-point phonons, permittivity and Born charges with their ground state (14 atoms, 4×4×4 k-mesh, further k-points of its own for the field's response): 21 s on 16 vCPUs (AMD EPYC).", "pydefect, finite-size charge corrections, 14 runs: 2 s each on 4 vCPUs, summing to 28 s.", "Its runs, timed or not, include those on the perfect crystal, and any on an element, but not those behind its hull of competing phases."]}}